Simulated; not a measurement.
{"formula": "Cs3LaBi2Se6", "space_group": "C2/m", "property": "orbital make-up of the electronic states", "method": {"name": "r²SCAN+rVV10, with Löwdin's projections of the states", "program": "our DFT code", "known_error": "In our tests on 61 crystals, our DFT code and VASP agreed within 0.05 eV on a centre and 1 point on a share nine times in ten, but another choice of orbitals often changes a share by 10 to 60% of itself, and typically moves a centre by 0.1 eV, or by 0.3 for an early metal's d and 0.7 for a metal's p."}, "notes": ["Our DFT code projects the states on free atoms' orbitals, made orthogonal by Löwdin's method, and our own script averages over energy, so counts and shares are approximate.", "A shell's centre is the mean energy of the middle 80% of its filled states, over all its element's atoms, and its marks are the means around their 10% and 90% points. Its count includes its share of the bonds, so a formally empty shell has one too.", "Energies are from the valence-band top, and states are counted down to −12 eV, or −17 for Cs 5p, La 5d, Bi 6s, Bi 6p and Se 4p. A shell may have gaps between its marks, so its centre is a mean and needn't be a level. Weight in a distant band can pull a mark far out, and the centre too.", "The shares of the highest filled and the lowest empty state are means over any states that are degenerate with them. Those within 0.3 eV can differ, since a flatter band nearby can outweigh that state.", "The rest of the states lies in shells that aren't named, such as most elements' outer s, or in no orbital, as between the atoms. Most metals' empty p shells aren't projected on, so their neighbours' counts and shares take in part of that weight.", "The empty d shell of Cs isn't projected on, so the other atoms' shares take in part of that weight.", "The d shell of La is wide enough to take in part of the neighbours' states, so its weight in the filled states can be too high.", "The f shell of La is empty in the free atom, so its count is mixed in from other states, and its weight in the filled states depends much on the projection.", "These states are calculated without spin–orbit coupling, which would split Bi 6p, Cs 5p and Se 4p.", "The remaining notes are on the crystal's structure and ground state.", "Without spin–orbit coupling, the gap in r²SCAN+rVV10 of a compound of Pb, Bi or Po can be far wider than the real one, as it is in PbTe and Bi₂Te₃.", "With spin–orbit coupling a gap in r²SCAN+rVV10 is usually too narrow, so it needn't be nearer the real one than the gap without."], "values": {"filled_shells": {"Cs 5p": {"electrons_per_atom": 6.0, "centre_eV": -8.15, "lower_mark_eV": -8.5, "upper_mark_eV": -7.9}, "La 5d": {"electrons_per_atom": 1.7, "centre_eV": null, "lower_mark_eV": null, "upper_mark_eV": -0.5}, "La 4f": {"electrons_per_atom": 0.2, "centre_eV": -0.69, "lower_mark_eV": -3.5, "upper_mark_eV": -0.2}, "Bi 6s": {"electrons_per_atom": 2.0, "centre_eV": -9.67, "lower_mark_eV": -12.6, "upper_mark_eV": -3.2}, "Bi 6p": {"electrons_per_atom": 2.2, "centre_eV": null, "lower_mark_eV": null, "upper_mark_eV": -1.9}, "Se 4p": {"electrons_per_atom": 4.9, "centre_eV": -1.29, "lower_mark_eV": -3.3, "upper_mark_eV": -0.4}}, "shares_within_0.3_eV_of_the_valence_band_top_percent": {"Se 4p": 82, "Bi 6s": 10, "La 5d": 3, "La 4f": 1, "the rest": 3}, "shares_within_0.3_eV_of_the_conduction_band_bottom_percent": {"Bi 6p": 54, "Se 4p": 22, "La 4f": 2, "La 5d": 1, "the rest": 20}, "shares_of_the_highest_filled_state_percent": {"Se 4p": 83, "Bi 6s": 12, "La 4f": 1, "La 5d": 1, "the rest": 4}, "shares_of_the_lowest_empty_state_percent": {"Bi 6p": 53, "Se 4p": 22, "La 4f": 1, "the rest": 25}}, "structure": {"cell": {"a": 7.548, "b": 13.078, "c": 8.703, "beta": 106.82}, "sites": [["Cs", "2a", 0, 0, 0], ["Cs", "4g", 0, 0.3338, 0], ["La", "2d", 0, 0.5, 0.5], ["Bi", "4h", 0, 0.1666, 0.5], ["Se", "4i", 0.2255, 0, 0.6937], ["Se", "8j", 0.234, 0.3305, 0.694]], "relaxed_in": "r²SCAN+rVV10", "starting_structure": "a calculated one from the Alexandria database"}, "ground_state": {"method": "r²SCAN+rVV10", "program": "our DFT code", "energy_above_hull_meV_per_atom": 0, "magnetic_order": "none"}, "notes_on_the_results": {"notes": ["Part of La 5d lies far down, among the s bands, which pull its lower mark down to −11.3 eV, and can pull its centre too, which comes out at −2.51 eV, so neither is given as a value.", "Part of Bi 6p lies far down, among the s bands, which pull its lower mark down to −9.6 eV, and can pull its centre too, which comes out at −3.17 eV, so neither is given as a value.", "The highest energy at which Cs 5p holds most of the states is −7.73 eV, and the next band begins 4.30 eV above that."]}, "run_times": {"this_property": ["Our DFT code, r²SCAN+rVV10 single point with density of states (12 atoms, 48 k-points, 567-point k-mesh for the density of states): 30 s on 16 vCPUs (AMD EPYC)."]}}